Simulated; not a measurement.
{"step": "MoO(NH)Cl3* + H* → MoO(NH)Cl2* + HCl*", "face": "β-Mo₂N(001)", "about": "Part of a network of reactions for the thermal atomic layer deposition of Mo2N on itself. The slab was cut from the crystal at rev-vdW-DF2's lattice (a = 4.244, c = 7.987 Å), and is 10.3 Å thick, with its lowest 67% of atoms held and Mo and N outermost. In rev-vdW-DF2 it had the lowest surface energy of 12 endings with the film's own formula, of 8 low-index faces that aren't polar, each in its smallest cell. In rev-vdW-DF2's tests of this slab with Cl, CO and an adatom, a finer k-mesh than the energies' moved an energy of adsorption by up to 0.03 eV (1.3%), a wider cell (where the site was the same) by 0.01 eV (0.4%), and more held layers by 0.01 eV (0.6%), where the percentages are of those energies' mean size. In rev-vdW-DF2 3.5% of the bulk crystal's phonon modes are imaginary, down to 125i cm⁻¹, so it may distort, though this slab didn't. By that functional's static energies this ending would take up more N wherever the film is stable, so a lone fragment here binds to a face that would probably be partly covered. Vibrations are taken on a rigid slab, so by the reduced mass the stretch of a bond to one of its N, other than H's, can be a quarter or more too low. The film is taken to be this form of the crystal, though it may grow in another, or be amorphous.", "method": "Plane-wave PAW DFT in our DFT code. rev-vdW-DF2 made the structures and vibrations, from starts that learned potentials proposed, and r²SCAN+rVV10, optB88-vdW and RPBE are single points on those structures. optB88-vdW is close kin to rev-vdW-DF2, so their agreement shows little, and RPBE has no dispersion, so it binds large fragments too weakly. A star marks what is adsorbed. Each fragment is alone in its cell on a clean face, where a film that grows is crowded and rough. Energies are electronic, with no zero-point energy unless they say so. The slab is Mo72N36, with its lowest 72 atoms held, in a cell of 1.08 nm² by 27.5 Å, with a dipole correction. Its k-mesh is 2×2 shifted for structures and 3×3 shifted for energies, which are extrapolated from a Gaussian smearing of 0.2 eV. Each energy had a search for lower electronic states. rev-vdW-DF2's also tested for a magnet, and the other methods have spin only where it found one. Wavenumbers are with the slab held still, so by the reduced mass the stretch of a bond to one of its atoms is too low, by up to about half where that atom is much the lighter. Reactants and products are each at their lowest found, and apart, from runs that aren't among those timed here. Atoms count as bonded within 1.22 times the sum of their covalent radii plus 0.1 Å, and hollows of different stacking aren't told apart.", "search": "The learned potential PET-MAD began 36 scans and 80 guesses with the bonds half made, and refined the lowest. Another learned potential climbed from 32 copies of the lowest tops. DFT tried 1 of the lowest paths, and a lower one may exist. Moves between sites and conformers are taken to be faster than the step. One calculator jumped between all these structures, which is the likely cause of any warning on its trajectory's energy.", "known_errors": ["Against 15 barriers of small molecules on Ru, Rh, Ir and NiAl, derived from measurements (three are those of functionals that match molecular beams, one of them RPBE), the mean absolute error was 0.41 eV (46% of the mean size) in rev-vdW-DF2, 0.50 (55%) in r²SCAN+rVV10, 0.35 (39%) in optB88-vdW and 0.16 (18%) in RPBE. On average rev-vdW-DF2 put the 7 from the gas 0.56 eV (77%) too low, the 5 splittings on the surface 0.29 eV (31%) too low and the 3 recombinations 0.28 eV (22%) too high. In rev-vdW-DF2, 29 differences between them of over 0.2 eV (0.87 on average) were 58% off, and 86% had the right sign. So rev-vdW-DF2 missed our pass mark (0.2 eV and 25%, with differences under 50% off and 85% right in sign). RPBE met it. Trends between faces are barely tested. No measured case had a halogen, a precursor or a large ligand, or was on Mo or a silicide.", "In all 26 whole reactions that were checked against tabulated enthalpies (of metal halides, carbonyls and RuO₄), all four methods put the way from the gaseous precursor to the film too far uphill, by a mean 1.6 to 1.9 eV a molecule (47% to 57% of the mean size). Their spread doesn't show this error, and how it's shared among the steps is unknown.", "A random 162 steps were searched again on PET-MAD alone, about three times as hard and from another seed. In rev-vdW-DF2 its top was over 0.1 eV lower (about 14% of a typical barrier) in 24, and that much higher in 11. Only 10 of the lower ones were converged saddles that lead to the products, and those were at most 0.5 eV lower.", "As a test of the program alone, VASP made r²SCAN+rVV10 single points on the same structures for 1099 steps of smaller fragments without spin. Its barriers differed from our DFT code's by a mean 0.004 eV (0.6% of their mean size), and by at most 0.03."], "outcome": "On the lowest proposed path DFT couldn't converge this step's saddle, so the barrier is only an estimate, which may be too high or too low. The top is no stationary point: DFT relaxed it with its reacting coordinates held where PET-MAD's path was highest, and with springs on any other bond within the adsorbate that was about to part. ", "reaction_energy_eV": {"rev-vdW-DF2": 1.06, "r²SCAN+rVV10": 1.15, "optB88-vdW": 1.03, "RPBE": 1.08, "range": "0.12 eV, 11% of their mean size (0.12 eV without RPBE)", "signs": "agree"}, "in_rev-vdW-DF2": {"apart": {"MoO(NH)Cl3*": "Mo to 4 Mo; Cl to 1 Mo (×2); N to 1 Mo; O to 1 Mo", "H*": "H to 4 Mo", "MoO(NH)Cl2*": "Mo to 4 Mo; Cl to 1 Mo (×2); N to 1 Mo; O to 1 Mo", "HCl*": "Cl to 1 Mo"}, "at_the_top": {"bonds_to_the_slab_Å": {"Mo1–Mo(s)": [2.81, 2.85, 2.93, 3.01], "Cl2–Mo(s)": [2.5], "Cl4–Mo(s)": [2.43], "N5–Mo(s)": [1.99], "O7–Mo(s)": [1.96], "H8–N(s)": [1.27], "H8–Mo(s)": [2.16]}, "own_bonds_Å": {"Mo1–Cl3": 2.33, "Mo1–Cl4": 2.56, "Mo1–N5": 1.9, "N5–H6": 1.02, "Mo1–O7": 1.86, "Cl2–H8": 1.55}, "bader_charge_e": -1.42, "bader_charges_e": {"Mo1": 1.47, "Cl2": -0.53, "Cl3": -0.54, "Cl4": -0.56, "N5": -1.12, "H6": 0.39, "O7": -0.94, "H8": 0.42}, "work_function_eV": {"clean": 4.15, "with_it": 5.09}, "d_band_centre_of_the_bonded_atoms_when_clean_eV": -0.29, "largest_move_of_a_slab_atom_Å": 0.23, "wavenumbers_cm-1": "442i 11 39 73 101 126 149 163 176 188 239 271 309 342 369 443 477 521 634 646 690 810 1129 3388"}}, "notes_on_the_results": {"doubts": ["The minimum just after the top lies 0.27 eV below the products apart, so the way back from there is that much higher."]}, "run_times": ["a search for a fragment's poses with the learned potential PET-MAD (115 atoms): 1,369 s on 16 vCPUs (AMD EPYC).", "a search for a step's saddles with the learned potential PET-MAD (116 atoms): 3,983 s on 16 vCPUs (Intel Xeon).", "rev-vdW-DF2 search for a saddle and its ends in our DFT code, with the learned potential PET-MAD choosing the steps (116 atoms): 5,323 s on 16 vCPUs (AMD EPYC).", "rev-vdW-DF2 relaxation of a slab in our DFT code (108 atoms): 56 s on 16 vCPUs (AMD EPYC).", "rev-vdW-DF2 single point on a slab in our DFT code, with a search for lower electronic states, 3 runs (108 to 116 atoms): 31 to 2,631 s each on 16 vCPUs (AMD EPYC, Intel Xeon).", "r²SCAN+rVV10 single point on a slab in our DFT code, with a search for lower electronic states, 2 runs (108 to 116 atoms): 227 to 444 s each on 16 vCPUs (AMD EPYC, Intel Xeon).", "optB88-vdW single point on a slab in our DFT code, with a search for lower electronic states, 2 runs (108 to 116 atoms): 95 to 167 s each on 16 vCPUs (Intel Xeon).", "RPBE single point on a slab in our DFT code, with a search for lower electronic states, 2 runs (108 to 116 atoms): 122 to 146 s each on 16 vCPUs (Intel Xeon).", "searches for saddles and their ends with a learned potential, and not DFT (116 atoms): 27 s on one shared H100.", "rev-vdW-DF2 force constants of an adsorbate by finite differences in our DFT code, 2 runs (116 atoms): 496 to 839 s each on 16 vCPUs (AMD EPYC, Intel Xeon)."]}